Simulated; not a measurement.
{"material": "Cd(0001) on MoSi-ended Mo₅Si₃(110) (W₅Si₃ structure)", "family": "metal films on silicides and a germanide", "design": {"metal": "Cd(0001)", "substrate": "Mo5Si3(110):MoSi"}, "interface": "Cd(0001) on MoSi-ended Mo₅Si₃(110) (W₅Si₃ structure)", "metal_structure": "hcp", "model": "A clean film on a clean face, at 0 K. It is strained to a common cell with at least six of its atoms to a layer, and never to a smaller one or a multiple of that, even where the two lattices match, so it usually meets the face at many different sites. The work of adhesion is the work to part them, or twice the metal's surface energy if that is less. The contact angle follows from it by the Young–Dupré equation.", "method": "r²SCAN+rVV10 with PAW at 450 eV, in the DFT code. The learned potential PET-MAD searched for the face's reconstruction and the film's placing, and DFT relaxed the lowest that it found, with the ceramic's lower half held and the film's outer layers rigid. There is no dipole correction. Each material's crystal and surface energy, and an insulator's band edges, were calculated once beforehand, and aren't among this design's timed runs.", "check_against_measurements": {"summary": "No measurement of wetting was found for these crystals, so the values are unchecked. On insulating oxides and halides, the same method's changes were 0.73 J/m² off, against 0.84 for predicting none.", "properties": {}}, "warnings": ["This face's ending names its highest atoms, or an ionic crystal's highest cation, which needn't make up its whole outer plane."], "work_of_adhesion_J_per_m2": 0.92, "work_to_part_J_per_m2": 2.22, "work_to_part_before_sides_relax_J_per_m2": 2.48, "work_to_part_by_PET_MAD_J_per_m2": 1.73, "given_back_as_sides_relax_J_per_m2": {"film": 0.19, "ceramic": 0.07}, "contact_angle_degrees": 0, "metal_surface_energy_J_per_m2": 0.46, "ceramic_surface_energy_mean_of_both_faces_J_per_m2": 2.82, "first_layer_above_highest_ceramic_atom_angstrom": 2.25, "first_layer_to_nearest_ceramic_atom": {"Cd–Mo": {"least_angstrom": 2.83, "mean_angstrom": 2.9, "film_atoms": 13, "film_atoms_near_the_least": 13, "near_means_within_angstrom": 0.35}, "Cd–Si": {"least_angstrom": 2.89, "mean_angstrom": 3.31, "film_atoms": 13, "film_atoms_near_the_least": 7, "near_means_within_angstrom": 0.35}}, "in_the_top_angstrom_of_a_cell_of_the_bare_face": "1 Si and 2 Mo", "area_angstrom2": 99.7, "film_principal_strains": [0.0582, -0.0503], "angle_as_laid_between_film_shortest_in_plane_bond_and_face_shortest_repeat_degrees": 32.8, "k_mesh": [5, 2, 1], "crystals": ["Mo₅Si₃ is indexed in I4/mcm, with a = 9.626 Å, c = 4.884 Å, as DFT relaxed it. It started from the Crystallography Open Database's entry 1537674, which PET-MAD relaxed first."], "structure_relaxed_by_PET_MAD": {"cell_angstrom": [[1.649, -4.597, 0.0], [18.396, 9.194, 0.0], [0.0, 0.0, 34.227]], "elements": ["Mo", "Mo", "Mo", "Mo", "Mo", "Mo", "Si", "Si", "Si", "Mo", "Mo", "Mo", "Mo", "Mo", "Mo", "Mo", "Mo", "Mo", "Mo", "Mo", "Mo", "Si", "Si", "Si", "Si", "Si", "Si", "Mo", "Mo", "Mo", "Mo", "Mo", "Mo", "Si", "Si", "Si", "Mo", "Mo", "Mo", "Mo", "Mo", "Mo", "Si", "Si", "Si", "Si", "Si", "Si", "Mo", "Mo", "Mo", "Mo", "Mo", "Mo", "Si", "Si", "Si", "Mo", "Mo", "Mo", "Mo", "Mo", "Mo", "Mo", "Mo", "Mo", "Mo", "Mo", "Mo", "Si", "Si", "Si", "Si", "Si", "Si", "Mo", "Mo", "Mo", "Mo", "Mo", "Mo", "Si", "Si", "Si", "Mo", "Mo", "Mo", "Mo", "Mo", "Mo", "Si", "Si", "Si", "Si", "Si", "Si", "Cd", "Cd", "Cd", "Cd", "Cd", "Cd", "Cd", "Cd", "Cd", "Cd", "Cd", "Cd", "Cd", "Cd", "Cd", "Cd", "Cd", "Cd", "Cd", "Cd", "Cd", "Cd", "Cd", "Cd", "Cd", "Cd", "Cd", "Cd", "Cd", "Cd", "Cd", "Cd", "Cd", "Cd", "Cd", "Cd", "Cd", "Cd", "Cd", "Cd", "Cd", "Cd", "Cd", "Cd", "Cd", "Cd", "Cd", "Cd", "Cd", "Cd", "Cd", "Cd"], "positions_angstrom": [[11.633, 1.585, 17.993], [17.243, 6.219, 17.96], [4.381, 1.541, 17.941], [9.213, 0.688, 17.998], [14.828, 5.348, 17.959], [1.987, 0.674, 17.957], [9.607, 3.431, 18.016], [16.838, 3.503, 18.011], [4.028, -1.208, 17.994], [7.367, 2.632, 17.071], [14.601, 2.698, 17.052], [1.786, -1.981, 17.057], [11.841, 4.256, 17.069], [19.076, 4.284, 17.059], [6.262, -0.401, 17.04], [10.016, 2.303, 15.663], [15.594, 6.931, 15.65], [4.434, -2.314, 15.629], [9.198, 4.583, 15.666], [16.43, 4.612, 15.64], [3.621, -0.035, 15.638], [12.597, 1.932, 15.7], [18.176, 6.544, 15.666], [5.376, 1.9, 15.674], [8.27, 0.365, 15.697], [13.841, 4.997, 15.687], [1.04, 0.353, 15.667], [11.861, 4.263, 14.356], [19.094, 4.262, 14.335], [6.289, -0.353, 14.344], [7.357, 2.629, 14.35], [14.578, 2.65, 14.351], [1.77, -1.963, 14.333], [9.611, 3.444, 13.368], [16.835, 3.453, 13.358], [4.031, -1.159, 13.352], [9.162, 0.686, 13.282], [14.736, 5.296, 13.277], [1.927, 0.683, 13.265], [11.71, 1.608, 13.286], [17.291, 6.21, 13.268], [4.486, 1.597, 13.272], [13.22, 3.453, 12.271], [0.408, -1.148, 12.262], [7.645, -1.151, 12.268], [12.397, 5.752, 12.271], [1.234, -3.445, 12.262], [6.822, 1.149, 12.268], [10.887, 3.906, 11.251], [18.118, 3.906, 11.251], [5.305, -0.691, 11.251], [8.334, 2.99, 11.251], [15.565, 2.99, 11.251], [2.751, -1.607, 11.251], [10.435, 1.149, 11.127], [16.017, 5.746, 11.127], [3.203, 1.149, 11.127], [8.165, 0.335, 10.202], [13.747, 4.931, 10.202], [0.934, 0.335, 10.202], [12.705, 1.964, 10.202], [18.287, 6.56, 10.202], [5.474, 1.964, 10.202], [10.842, 0.014, 8.844], [16.424, 4.611, 8.844], [3.611, 0.014, 8.844], [10.028, 2.284, 8.844], [15.61, 6.881, 8.844], [4.446, -2.312, 8.844], [11.753, 4.216, 8.858], [18.984, 4.216, 8.858], [6.171, -0.381, 8.858], [7.468, 2.679, 8.858], [14.699, 2.679, 8.858], [1.886, -1.918, 8.858], [12.659, 1.947, 7.512], [18.242, 6.544, 7.512], [5.428, 1.947, 7.512], [8.211, 0.352, 7.512], [13.794, 4.948, 7.512], [0.98, 0.352, 7.512], [10.436, 1.149, 6.442], [16.018, 5.746, 6.442], [3.204, 1.149, 6.442], [8.347, 2.994, 6.526], [15.578, 2.994, 6.526], [2.764, -1.603, 6.526], [10.875, 3.901, 6.526], [18.106, 3.901, 6.526], [5.292, -0.696, 6.526], [12.402, 5.746, 5.5], [1.237, -3.448, 5.5], [6.819, 1.149, 5.5], [13.226, 3.448, 5.5], [0.412, -1.149, 5.5], [7.644, -1.149, 5.5], [2.597, -2.91, 20.468], [2.068, -5.753, 19.617], [5.786, -1.676, 20.455], [5.05, -4.524, 20.53], [8.576, -0.846, 20.485], [8.303, -3.519, 19.553], [11.52, 0.234, 20.605], [10.916, -2.602, 20.662], [14.182, 1.206, 19.572], [13.846, -1.51, 20.486], [17.44, 2.162, 20.516], [14.962, 3.948, 20.486], [18.258, 5.138, 20.456], [4.366, -3.228, 23.265], [3.689, -6.056, 22.969], [7.354, -2.193, 23.039], [6.693, -4.992, 23.05], [10.302, -1.112, 23.174], [7.958, 0.636, 23.257], [13.345, -0.049, 23.091], [11.008, 1.714, 23.303], [16.249, 0.988, 23.255], [13.966, 2.733, 23.06], [19.188, 2.057, 23.244], [16.887, 3.824, 22.899], [1.425, -4.322, 23.076], [2.607, -2.975, 25.941], [1.953, -5.803, 25.941], [5.564, -1.914, 25.941], [4.91, -4.743, 25.941], [8.521, -0.853, 25.941], [7.867, -3.682, 25.941], [11.478, 0.208, 25.941], [10.824, -2.621, 25.941], [14.435, 1.268, 25.941], [13.781, -1.56, 25.941], [17.392, 2.329, 25.941], [15.089, 4.097, 25.941], [18.046, 5.158, 25.941], [4.36, -3.21, 28.727], [3.706, -6.039, 28.727], [7.317, -2.15, 28.727], [6.663, -4.978, 28.727], [10.274, -1.089, 28.727], [7.971, 0.679, 28.727], [13.231, -0.028, 28.727], [10.928, 1.74, 28.727], [16.188, 1.033, 28.727], [13.885, 2.801, 28.727], [19.145, 2.094, 28.727], [16.842, 3.862, 28.727], [1.403, -4.271, 28.727]]}, "structure_relaxed_by_DFT": {"cell_angstrom": [[1.649, -4.597, 0.0], [18.396, 9.194, 0.0], [0.0, 0.0, 34.227]], "elements": ["Mo", "Mo", "Mo", "Mo", "Mo", "Mo", "Si", "Si", "Si", "Mo", "Mo", "Mo", "Mo", "Mo", "Mo", "Mo", "Mo", "Mo", "Mo", "Mo", "Mo", "Si", "Si", "Si", "Si", "Si", "Si", "Mo", "Mo", "Mo", "Mo", "Mo", "Mo", "Si", "Si", "Si", "Mo", "Mo", "Mo", "Mo", "Mo", "Mo", "Si", "Si", "Si", "Si", "Si", "Si", "Mo", "Mo", "Mo", "Mo", "Mo", "Mo", "Si", "Si", "Si", "Mo", "Mo", "Mo", "Mo", "Mo", "Mo", "Mo", "Mo", "Mo", "Mo", "Mo", "Mo", "Si", "Si", "Si", "Si", "Si", "Si", "Mo", "Mo", "Mo", "Mo", "Mo", "Mo", "Si", "Si", "Si", "Mo", "Mo", "Mo", "Mo", "Mo", "Mo", "Si", "Si", "Si", "Si", "Si", "Si", "Cd", "Cd", "Cd", "Cd", "Cd", "Cd", "Cd", "Cd", "Cd", "Cd", "Cd", "Cd", "Cd", "Cd", "Cd", "Cd", "Cd", "Cd", "Cd", "Cd", "Cd", "Cd", "Cd", "Cd", "Cd", "Cd", "Cd", "Cd", "Cd", "Cd", "Cd", "Cd", "Cd", "Cd", "Cd", "Cd", "Cd", "Cd", "Cd", "Cd", "Cd", "Cd", "Cd", "Cd", "Cd", "Cd", "Cd", "Cd", "Cd", "Cd", "Cd", "Cd"], "positions_angstrom": [[11.571, 1.57, 17.959], [17.225, 6.24, 17.938], [4.37, 1.513, 17.915], [9.219, 0.712, 17.947], [14.853, 5.389, 17.936], [2.009, 0.669, 17.926], [9.586, 3.445, 17.972], [16.836, 3.522, 17.978], [4.036, -1.214, 17.966], [7.336, 2.63, 17.04], [14.582, 2.705, 17.02], [1.773, -1.983, 17.038], [11.847, 4.264, 17.048], [19.098, 4.295, 17.041], [6.284, -0.398, 17.007], [10.01, 2.314, 15.631], [15.592, 6.947, 15.631], [4.436, -2.316, 15.613], [9.19, 4.582, 15.63], [16.428, 4.622, 15.624], [3.625, -0.047, 15.62], [12.572, 1.928, 15.691], [18.159, 6.538, 15.651], [5.357, 1.888, 15.655], [8.283, 0.373, 15.661], [13.855, 5.01, 15.679], [1.054, 0.365, 15.649], [11.866, 4.272, 14.362], [19.096, 4.271, 14.343], [6.296, -0.361, 14.34], [7.348, 2.627, 14.346], [14.563, 2.66, 14.359], [1.765, -1.966, 14.342], [9.61, 3.45, 13.368], [16.832, 3.465, 13.366], [4.03, -1.163, 13.358], [9.153, 0.687, 13.255], [14.727, 5.302, 13.268], [1.921, 0.682, 13.25], [11.716, 1.616, 13.27], [17.292, 6.216, 13.251], [4.489, 1.597, 13.256], [13.222, 3.454, 12.266], [0.41, -1.148, 12.263], [7.648, -1.155, 12.26], [12.398, 5.753, 12.269], [1.235, -3.447, 12.26], [6.821, 1.143, 12.262], [10.887, 3.906, 11.251], [18.118, 3.906, 11.251], [5.305, -0.691, 11.251], [8.334, 2.99, 11.251], [15.565, 2.99, 11.251], [2.751, -1.607, 11.251], [10.435, 1.149, 11.127], [16.017, 5.746, 11.127], [3.203, 1.149, 11.127], [8.165, 0.335, 10.202], [13.747, 4.931, 10.202], [0.934, 0.335, 10.202], [12.705, 1.964, 10.202], [18.287, 6.56, 10.202], [5.474, 1.964, 10.202], [10.842, 0.014, 8.844], [16.424, 4.611, 8.844], [3.611, 0.014, 8.844], [10.028, 2.284, 8.844], [15.61, 6.881, 8.844], [4.446, -2.312, 8.844], [11.753, 4.216, 8.858], [18.984, 4.216, 8.858], [6.171, -0.381, 8.858], [7.468, 2.679, 8.858], [14.699, 2.679, 8.858], [1.886, -1.918, 8.858], [12.659, 1.947, 7.512], [18.242, 6.544, 7.512], [5.428, 1.947, 7.512], [8.211, 0.352, 7.512], [13.794, 4.948, 7.512], [0.98, 0.352, 7.512], [10.436, 1.149, 6.442], [16.018, 5.746, 6.442], [3.204, 1.149, 6.442], [8.347, 2.994, 6.526], [15.578, 2.994, 6.526], [2.764, -1.603, 6.526], [10.875, 3.901, 6.526], [18.106, 3.901, 6.526], [5.292, -0.696, 6.526], [12.402, 5.746, 5.5], [1.237, -3.448, 5.5], [6.819, 1.149, 5.5], [13.226, 3.448, 5.5], [0.412, -1.149, 5.5], [7.644, -1.149, 5.5], [2.58, -2.899, 20.36], [2.068, -5.746, 19.586], [5.802, -1.693, 20.411], [5.042, -4.539, 20.478], [8.605, -0.872, 20.309], [8.301, -3.546, 19.52], [11.552, 0.254, 20.589], [10.95, -2.602, 20.57], [14.176, 1.234, 19.516], [13.873, -1.461, 20.308], [17.442, 2.152, 20.495], [15.0, 3.934, 20.411], [18.252, 5.121, 20.368], [4.386, -3.2, 23.099], [3.712, -6.044, 22.861], [7.373, -2.18, 22.913], [6.704, -4.976, 22.96], [10.286, -1.098, 23.018], [7.955, 0.642, 23.042], [13.354, -0.042, 22.946], [10.986, 1.737, 23.15], [16.234, 0.999, 23.086], [13.944, 2.737, 22.897], [19.222, 2.082, 23.06], [16.895, 3.844, 22.875], [1.46, -4.306, 22.899], [2.63, -2.991, 25.643], [1.976, -5.82, 25.643], [5.587, -1.93, 25.643], [4.933, -4.759, 25.643], [8.544, -0.869, 25.643], [7.89, -3.698, 25.643], [11.501, 0.192, 25.643], [10.847, -2.637, 25.643], [14.458, 1.252, 25.643], [13.804, -1.576, 25.643], [17.415, 2.313, 25.643], [15.112, 4.081, 25.643], [18.069, 5.142, 25.643], [4.383, -3.226, 28.428], [3.729, -6.055, 28.428], [7.34, -2.166, 28.428], [6.686, -4.994, 28.428], [10.297, -1.105, 28.428], [7.994, 0.663, 28.428], [13.254, -0.044, 28.428], [10.951, 1.724, 28.428], [16.211, 1.017, 28.428], [13.908, 2.785, 28.428], [19.168, 2.078, 28.428], [16.865, 3.846, 28.428], [1.426, -4.287, 28.428]]}, "work_of_adhesion_is_capped": "The calculated work to part is larger than the metal's own work of cohesion, so the work of adhesion is the latter. The work to part is the interface's, and a margin of under about 0.1 J/m² doesn't settle which would break first.", "run_times": ["search of a film's placings with PET-MAD (148 atoms): 110 s on 16 vCPUs (AMD EPYC).", "r²SCAN+rVV10 relaxation of a slab, 5 runs (52 to 148 atoms): 70 to 698 s each on 16 vCPUs (AMD EPYC)."]}